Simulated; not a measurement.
{"property": "binding energies and charge levels of a defect pair", "host": "zinc-blende GaSb", "formula": "GaSb", "space_group": "F-43m", "defect": "Be on a site of Ga next to Si on a site of Sb", "symbol": "Be_Ga–Si_Sb", "method": "The defects' values and the gaps are calculated by DFT, and not measured. The main ones are the hybrid HSE06's, with r²SCAN's beside them where those were obtained. The program is the DFT code, a plane-wave PAW code, at 420 eV, with one mean-value k-point in each supercell. In every functional the cell is held at r²SCAN's lattice, and the host's sites and the distances between them are r²SCAN's. At each charge r²SCAN relaxed many starts in the small cell (sites, bonds made or broken, spins and random moves), and the best of those in the main cell. HSE06 then relaxed the best few at the charges that might be stable, with further starts where a carrier might settle on one atom. In the main cell the lowest states' energies add r²SCAN's change from that k-point to a 2×2×2 mesh. Charged cells have Kumagai and Oba's correction (Phys. Rev. B 89, 195205), by our own code, with the static permittivity. Band edges are the perfect crystal's in the same functional, a hybrid's from a coarse mesh plus r²SCAN's change to a fine one, and they aren't shifted to the measured gap. As a check of the size, r²SCAN's lowest structures were relaxed again in the large cell. There is no spin–orbit coupling, dispersion term or vibrational energy. Each run's spin is collinear and fixed. Open shells with no net spin were tried only on dangling bonds in a covalent crystal, or where some moments had turned over by themselves. Holes on separate anions were mostly tried only with parallel spins, so their net spin is undecided.", "known_error": "Against 60 measured levels of pairs, most of them in Si and none a deep one in an oxide, this method's HSE06 missed by 0.09 eV on average and by at most 0.42, so close levels or spins may be in the wrong order, and 14 of the 60 came out metastable or at or beyond a band's edge. Against 18 measured binding energies HSE06 missed by 0.21 eV on average and by at most 0.74, nearly always binding too strongly. Other functionals' values weren't checked against measurements. Levels in wide-gap oxides and nitrides are probably less sure, since they move with the share of exact exchange. The large cell moved about 95% of r²SCAN's levels and bindings by 0.09 eV or less, though it tends to move a layered host's further. Searching 61 defects again, with three times the random moves, found a lower state in HSE06 for 5 of them, by 0.2 to 0.5 eV, and at 7 of 183 stable charges.", "definitions": "The two parts are nearest neighbours of their kinds of site, and an interstitial lies beside its partner or on an atom beside it. A binding energy is the separate parts' energy less the pair's, so it's positive where they attract. At a fixed charge the parts share it in the cheapest way that their counted states allow, which may leave a hole (h⁺) or an electron (e⁻) to the crystal. At a given Fermi level each has its own stable charge, and electrons come and go at that level. A neutral defect is the lowest of its neutral state and its charged ones with their carriers given to the crystal, at the band's edge or self-trapped. Each charge has the lowest sites, shape and spin that were found for it, so a level may join states on unlike sites. Levels are thermodynamic. Stable charges, structures and unlabelled values are HSE06's. A level at or just beyond an edge is of a localised state, and may lie inside the real gap, above all where HSE06's is too narrow. Another functional's values are for the same charges, from its own valence band, and may lie outside its own gap. They're left out where no such state was obtained in it, or its lowest isn't counted. A state isn't counted if a carrier has over 30% of its weight spread on the far half of the atoms, so shallow, hydrogen-like levels are missing, and such a donor or acceptor shows as charged across the gap. Nor is one in which the host breaks down at an extreme charge, by joining its anions with more holes than the parts bring or by further atoms leaving their sites, though most that have a milder charge's shape do count, as do most pairs with v_O at +2. Such states weren't searched in full. A state's energy is its cell's less the perfect cell's, with its electrons exchanged at the valence band's top and no reservoir for its atoms. Its nearest atoms are in Å from its middle. An atom's moment is the spin in its share of the cell, which can be a neighbour's dangling bond's. A small v is a vacancy.", "notes_with_values_in_HSE06_unless_they_name_another_method": [], "band_gap_eV": {"HSE06": 0.76, "r2SCAN": 0.41}, "binding_energies": {"at_fixed_charge": [{"reaction": "Be_Ga(-1) + Si_Sb(-1) → Be_Ga–Si_Sb(-2)", "binding_eV": {"HSE06": -0.5, "r2SCAN": -0.49, "r2SCAN_in_the_large_cell": -0.49}}], "by_fermi_level_in_HSE06": [{"fermi_level": "the valence band's top", "reaction": "Be_Ga(-1) + Si_Sb(-1) → Be_Ga–Si_Sb(-2)", "binding_eV": {"HSE06": -0.5}}, {"fermi_level": "mid-gap", "reaction": "Be_Ga(-1) + Si_Sb(-1) → Be_Ga–Si_Sb(-2)", "binding_eV": {"HSE06": -0.5}}, {"fermi_level": "the conduction band's bottom", "reaction": "Be_Ga(-1) + Si_Sb(-1) → Be_Ga–Si_Sb(-2)", "binding_eV": {"HSE06": -0.5}}], "between_neutral_defects_in_HSE06": {"binding_eV": {"HSE06": -0.5}, "with_their_carriers_in_the_crystal": ["Be_Ga–Si_Sb(-2)", "Be_Ga(-1)", "Si_Sb(-1)"]}, "further_apart_in_r2SCAN": {"charge": -2, "about": "Some pairings beyond nearest neighbours, on the nearest pair's kinds of site, each relaxed once at its spin, with no search. A negative energy means that it's bound more strongly.", "pairings": [{"sites_apart_Å": 5.09, "energy_above_the_nearest_pair_eV": {"r2SCAN": -0.3}}]}}, "stable_charges_in_HSE06": [-2], "charge_transition_levels": [], "parts_alone": {"Be_Ga": {"stable_charges_in_HSE06": [-1], "charge_transition_levels": []}, "Si_Sb": {"stable_charges_in_HSE06": [-1], "charge_transition_levels": []}}, "states": [{"method": "HSE06, with r²SCAN's change to the finer mesh in its energy", "charge": -2, "stable_for_fermi_levels_eV": [0.0, 0.76], "net_spin_μB": 0, "structure": "One Be lies on a 4-fold site of Ga, with 1 Si at 2.27 Å and 3 Sb at 2.50 Å. One Si lies on a 4-fold site of Sb, with 1 Be at 2.27 Å and 3 Ga at 2.43 to 2.44 Å. Those two atoms are 2.27 Å apart.", "energy_eV": {"HSE06": 9545.439}, "of_which_Kumagai_Oba_correction_eV": 0.381, "nearest_atoms": ["Be -0.65 0.65 0.66", "Si 0.65 -0.65 -0.66", "Ga -0.59 -2.14 -2.14", "Ga 2.14 0.59 -2.14", "Ga 2.13 -2.14 0.58", "Sb -2.16 -0.68 2.15", "Sb 0.68 2.16 2.15", "Sb -2.15 2.15 -0.68"]}], "search": {"charges_tried": [-4, -3, -2, -1, 0], "r2SCAN_relaxations_in_the_small_cell": 161, "r2SCAN_relaxations_in_the_main_cell": 5, "HSE06_relaxations": 1}, "host_crystal": {"lattice": "relaxed in r²SCAN", "primitive_cell_Å": ["3.0663 -3.0663 0.0000", "-3.0662 0.0000 -3.0659", "3.0663 3.0663 0.0000"], "atoms_Å": ["Ga 3.0663 3.0663 0.0000", "Sb 1.5332 -1.5332 -1.5330"], "static_permittivity_in_r2SCAN_xx_yy_zz": [16.8, 16.8, 16.8], "supercells": {"small": {"atoms": 64, "nearest_image_Å": 12.3}, "main": {"atoms": 216, "nearest_image_Å": 18.4, "matrix": [[3, 6, 3], [3, 0, 3], [3, 0, -3]], "k_point": [0.23, -0.23, -0.25]}, "large": {"atoms": 384, "nearest_image_Å": 24.5}}}, "run_times": ["search of many r²SCAN relaxations, four at a time, in the small cell, 9 runs (64 atoms): 566 to 2,113 s each on 16 vCPUs (AMD EPYC).", "r²SCAN relaxation, in the main cell, 7 runs: 6 to 14 s each on one H100.", "HSE06 band edges, in the primitive cell (2 atoms): 10 s on 32 vCPUs (AMD EPYC).", "r²SCAN band edges, in the primitive cell, 2 runs (2 atoms): 6 to 26 s each on 32 vCPUs (AMD EPYC).", "HSE06 relaxation, in the main cell, 2 runs: 19 to 23 s each on one H100.", "r²SCAN single point, in the main cell on 2×2×2 k-points, 4 runs: 13 to 14 s each on one H100.", "r²SCAN single point, in the main cell: 5 s on one H100.", "r²SCAN relaxation, in the large cell, 2 runs: 14 to 18 s each on one H100."]}